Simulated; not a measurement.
{"formula": "RbCrGeS3", "space_group": "P2_1/m", "property": "relaxed structure and formation energy", "method": {"name": "r²SCAN", "program": "dft", "known_error": "On compounds other than oxides and halides in our tests, it missed measured formation enthalpies by 0.06 eV per atom and volumes by 1.6% on average. Its competing phases and elements may have used any of our builds. Put on one zero, their energies agreed within 0.13 meV per atom in nine of ten, but about one magnetic run in fifty ended in another state."}, "notes": ["A learned potential took the relaxation's first steps, and DFT finished it. No distortion of lower symmetry was looked for, except any that an order of spins or orbitals brings, so the crystal may be unstable against one.", "The hull is built from a list of measured and predicted phases of these elements, in the same method. Most of those were relaxed by a learned potential and then loosely by DFT, which in a few left the potential's cell as it was.", "In our tests the cohesive energies of 22 transition metals missed by 0.4 eV per atom on average, and a compound carries its elements' errors in proportion.", "A label such as S1 counts that element's sites, in the structure's order.", "Our list of phases has no other structure of this formula, so none was compared.", "r²SCAN can choose the wrong magnetic order, or give one to a crystal that really has none."], "caution": "Some of these results are doubtful; see the notes after them.", "values": {"formation_energy_eV_per_atom": -0.964, "energy_above_hull_meV_per_atom": 47, "cohesive_energy_eV_per_atom": 3.79, "band_gap_eV": 0.94, "gap_is_direct": false, "least_direct_gap_eV": 1.08, "density_g_per_cm3": 3.55, "volume_Å3_per_atom": 23.85, "magnetic_order": "ferromagnetic", "kind_of_order_is_decided_in_this_method": false, "net_moment_μB_per_formula_unit": 3.0, "dimensions_of_bonding": 3, "is_polar": false, "nearest_neighbours_Å": {"Ge–S": 2.3, "Cr–S": 2.37, "Rb–S": 3.32}, "neighbours": {"Rb": "7 S at 3.32 to 3.73 Å, 1 Ge at 3.44 Å and 2 Rb at 3.64 Å", "Cr": "6 S (1 at 2.37, 2 at 2.43 and 3 at 2.49 Å) [CrS₆ octahedron, angles 84 to 97°]", "Ge": "3 S (1 at 2.30 and 2 at 2.43 Å) and 2 Ge at 2.81 Å [GeS₃, with angles of 94 and 97°]", "S1": "1 Ge at 2.30 Å, 2 Cr at 2.49 Å and 2 Rb at 3.46 Å", "S2": "3 Cr (1 at 2.37 and 2 at 2.43 Å) and 2 Rb at 3.32 Å", "S3": "2 Ge at 2.43 Å, 1 Cr at 2.49 Å and 3 Rb (1 at 3.34 and 2 at 3.73 Å)"}, "shortest_distances_of_other_pairs_Å": {"Cr–Ge": 3.39, "Cr–Cr": 3.49, "Rb–Cr": 3.92}, "lowest_mixture_of_other_formulas": [{"formula": "RbCr5S8", "space_group": "C2/m", "share_of_atoms": 0.467, "formation_energy_eV_per_atom": -1.152, "structure_is_from": "the Materials Project"}, {"formula": "Rb2GeS3", "space_group": "C2/m", "share_of_atoms": 0.3, "formation_energy_eV_per_atom": -1.118, "structure_is_from": "the Materials Project"}, {"formula": "Rb2Ge2S5", "space_group": "C2/c", "share_of_atoms": 0.15, "formation_energy_eV_per_atom": -0.92, "structure_is_from": "the Materials Project"}, {"formula": "Ge", "share_of_atoms": 0.083}], "energy_above_that_mixture_meV_per_atom": 47}, "structure": {"cell": {"a": 8.287, "b": 3.645, "c": 10.268, "beta": 112.68}, "sites": [["Rb", "2e", 0.2186, 0.25, 0.2568], ["Cr", "2e", 0.6247, 0.25, 0.1502], ["Ge", "2e", 0.1373, 0.25, 0.5611], ["S", "2e", 0.1541, 0.25, 0.7897], ["S", "2e", 0.5848, 0.25, 0.9085], ["S", "2e", 0.6546, 0.25, 0.4008]], "relaxed_in": "r²SCAN", "before_relaxation": {"source": "a calculated one from the Open Quantum Materials Database", "space_group": "P2_1/m", "cell": {"a": 8.341, "b": 3.669, "c": 10.272, "beta": 112.22}, "sites": [["Rb", "2e", 0.2233, 0.25, 0.2575], ["Cr", "2e", 0.6268, 0.25, 0.1487], ["Ge", "2e", 0.1373, 0.25, 0.5649], ["S", "2e", 0.1547, 0.25, 0.7957], ["S", "2e", 0.5778, 0.25, 0.9067], ["S", "2e", 0.6555, 0.25, 0.3979]]}}, "notes_on_the_results": {"notes": ["Through its 6 S, Cr shares edges with 4 Cr and 2 Ge. Through its 3 S, Ge shares edges with 2 Cr, and corners with 2 Ge (Ge–S–Ge 97°). That count leaves out Rb.", "The formation energy is relative to bcc Rb, antiferromagnetic bcc Cr, diamond Ge and orthorhombic S₈.", "The magnetic order is undecided, since the lowest states are too close to rank with confidence.", "The gap depends on the order: in r²SCAN and on the same k-points, another state, with opposed spins and no net moment, has a gap that is 0.05 eV wider.", "The band gap is indirect, from a point near k = (0.49, 0.08, −0.49) to the zone-boundary point k = (0, 0, 0.5). Both edges of the gap belong to the majority spin. The least direct gap within one spin lies at a point near k = (0, 0.09, 0.49). Here k is in the reciprocal axes of the conventional cell.", "Without a U, the gap in r²SCAN of a compound with moments on an open d shell can be several times too narrow."]}, "run_times": {"relaxation_and_ground_state": ["The learned potential PET-OMat, first guess at the structure, which DFT may not use (12 atoms): 7 s on 4 vCPUs (Intel Xeon).", "r²SCAN single point, 7 runs (12 atoms): from 8 s (40 k-points, light settings) to 23 s (40 k-points, spin-polarised) on 4 vCPUs (Intel Xeon), summing to 1.9 min.", "r²SCAN single point, 11 runs (spin-polarised): from 7 s (24 atoms, 20 k-points, light settings) to 24 s (24 atoms, 72 k-points) on 16 vCPUs (Intel Xeon), summing to 2.6 min.", "r²SCAN relaxation (12 atoms, 40 k-points, spin-polarised, 6 steps): 14 s on 16 vCPUs (Intel Xeon).", "r²SCAN single point with band energies, 5 runs (12 atoms, 144 k-points, spin-polarised): from 15 s (bands at 30 k-points) to 26 s (bands at 85 k-points) on 16 vCPUs (Intel Xeon), summing to 1.7 min.", "Together these used 81 vCPU-minutes."]}}